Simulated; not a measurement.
{"formula": "PdAuGa4", "space_group": "I4_1/amd", "property": "electric field gradients and quadrupole couplings", "method": {"name": "r²SCAN", "program": "our DFT code", "known_error": "These runs use's own PAW data, which differ from the ground state's."}, "notes": ["The gradients are for atoms at rest. Vzz is the tensor's principal value of largest size. A coupling is the size of eQVzz/h, for the isotope's tabulated quadrupole moment Q (Stone, IAEA, INDC(NDS)-0833, 2021).", "Spin–orbit coupling is left out, which can move the gradients at and beside Au. In our tests it moved some heavy elements' by next to nothing, and Bi's in Bi₂Se₃ by over half."], "caution": "Some of these results are doubtful; see the notes after them.", "values": {"sites": {"Pd": {"Vzz_1e21_V_per_m2": -0.29, "asymmetry": 0.0, "isotope": "105Pd", "quadrupole_coupling_size_MHz": 4.64, "highest_NQR_line_MHz": 1.39}, "Au": {"Vzz_1e21_V_per_m2": 1.83, "asymmetry": 0.0, "Vzz_axis": "along c", "isotope": "197Au", "quadrupole_coupling_size_MHz": 24.2, "highest_NQR_line_MHz": 12.1}, "Ga": {"Vzz_1e21_V_per_m2": -2.15, "asymmetry": 0.94, "isotope": "69Ga", "quadrupole_coupling_size_MHz": 8.89, "highest_NQR_line_MHz": 5.05}}}, "structure": {"origin_choice": 2, "cell": {"a": 6.026, "c": 11.955}, "sites": [["Pd", "4a", 0, 0.75, 0.125], ["Au", "4b", 0, 0.25, 0.375], ["Ga", "16f", 0.2387, 0, 0]], "relaxed_in": "r²SCAN", "starting_structure": "a calculated one from the Alexandria database"}, "ground_state": {"method": "r²SCAN", "program": "our DFT code", "energy_above_hull_meV_per_atom": 3, "magnetic_order": "none"}, "notes_on_the_results": {"notes": ["At Au, a coarser mesh of k-points changes the gradient by 14%.", "By Löwdin's projections in our DFT code, Au's d orbitals hold 9.50 electrons, and dxy + dx²−y² − (dxz + dyz)/2 − dz² is −0.01, with z along the axis of Vzz. These counts move charge from anions to cations, so they compare only between sites with like neighbours, and to about 0.03 electron. A positive imbalance makes Vzz more positive, but uneven p orbitals, which aren't counted, often outweigh it.", "The gradient at Pd is what is left of large parts that cancel. In our repeats of gradients over 0.3 × 10²¹ V/m² that passed our other checks, our DFT code's and VASP's sizes differed by over a quarter at 3 of 36 sites of Pd.", "The gradient at Au is less sure than the known error says. Those of linear gold(I) were 11 to 38% too small, and those of square-planar gold(III) up to 1.9 mm/s off, most of all where the measured one is near zero.", "At Pd and Ga, a coarser mesh of k-points may change the gradient by up to a quarter, or by 0.04 × 10²¹ V/m² where it is small.", "Where the asymmetry is near 1, Vzz's sign and axis say little.", "The remaining notes are on the crystal's structure and ground state.", "The crystal's relaxation began in space group Imma with 12 atoms in the primitive cell, and ended within 0.03 Å of the higher symmetry of space group I4_1/amd."]}, "run_times": {"this_property": ["Our DFT code, r²SCAN single point with electric field gradients (12 atoms, 864 k-points): 46 s on 4 vCPUs (Intel Xeon).", "Our DFT code, r²SCAN single point with electric field gradients on a coarser k-mesh as a check (12 atoms, 432 k-points): 24 s on 4 vCPUs (Intel Xeon).", "Our DFT code, r²SCAN single point (12 atoms, 432 k-points): 25 s on 4 vCPUs (Intel Xeon).", "Together these used 6.3 vCPU-minutes."]}}